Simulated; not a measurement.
{"formula": "SnO2", "space_group": "Pbcn", "property": "Seebeck coefficient against doping and temperature", "of": {"carriers": "holes"}, "method": {"name": "Boltzmann equation at a constant relaxation time, on r²SCAN's bands with spin–orbit coupling", "program": "The DFT code and BoltzTraP2 26.3.1"}, "notes": ["BoltzTraP2 interpolated the bands from 338 k-points that symmetry leaves distinct, and misses further points near the edges by about 2 meV.", "Each mass is that of one parabolic band with as many holes and the same conductivity or Seebeck coefficient.", "The values without an axis are for grains of all orientations side by side.", "While one sign of carrier conducts, the coefficient depends on how the relaxation time changes with energy, and not on its length. The second set of values has scattering in proportion to the density of states, which in doped crystals missed measurements by more, nearly always falling short, and sometimes had the wrong sign.", "Doping only moves the Fermi level in the static crystal's bands, which is crude at 10²¹ per cm³. Phonon drag and polarons are left out, and whether the crystal can be so doped or so heated isn't calculated.", "The remaining notes are on the crystal's structure and ground state.", "The gap of an oxide of Zn, Cd, In or tetravalent Sn in r²SCAN is often half the real one."], "caution": "Some of these results are doubtful; see the notes after them.", "structure": {"cell": {"a": 4.731, "b": 5.745, "c": 5.239}, "sites": [["Sn", "4c", 0, 0.1651, 0.25], ["O", "8d", 0.2298, 0.1077, 0.5789]], "relaxed_in": "r²SCAN", "starting_structure": "a calculated one from the Open Quantum Materials Database"}, "values": {"net_doping_per_cm3": [1e+18, 1e+19, 1e+20, 1e+21], "seebeck_coefficient_microvolt_per_K": {"300 K": [811, 612, 416, 236], "600 K": [902, 704, 505, 309], "900 K": [929, 731, 533, 334]}, "seebeck_coefficient_with_scattering_by_density_of_states_microvolt_per_K": {"300 K": [698, 500, 305, 136], "600 K": [853, 655, 458, 270], "900 K": [920, 722, 524, 329]}, "seebeck_coefficient_by_axis_microvolt_per_K": {"a": {"300 K": [834, 636, 440, 260], "600 K": [916, 718, 520, 322], "900 K": [937, 738, 540, 341]}, "b": {"300 K": [775, 577, 381, 198], "600 K": [868, 669, 471, 276], "900 K": [904, 706, 507, 310]}, "c": {"300 K": [851, 653, 456, 269], "600 K": [923, 725, 526, 328], "900 K": [947, 749, 550, 352]}}, "conductivity_over_relaxation_time_1e18_per_ohm_m_s": {"300 K": [0.0067, 0.067, 0.67, 6.1], "600 K": [0.0052, 0.052, 0.52, 5.1], "900 K": [0.0045, 0.045, 0.45, 4.5]}, "conductivity_over_relaxation_time_by_axis_1e18_per_ohm_m_s": {"a": {"300 K": [0.0092, 0.092, 0.91, 8.7], "600 K": [0.0083, 0.083, 0.83, 8.2], "900 K": [0.0077, 0.077, 0.77, 7.6]}, "b": {"300 K": [0.0087, 0.087, 0.85, 7.3], "600 K": [0.0049, 0.049, 0.49, 4.7], "900 K": [0.0038, 0.038, 0.37, 3.6]}, "c": {"300 K": [0.0023, 0.023, 0.23, 2.3], "600 K": [0.0023, 0.023, 0.23, 2.3], "900 K": [0.0022, 0.022, 0.22, 2.2]}}, "fermi_level_below_the_valence_band_top_eV": {"300 K": [-0.17, -0.11, -0.05, 0.01], "600 K": [-0.42, -0.3, -0.18, -0.05], "900 K": [-0.67, -0.49, -0.32, -0.13]}, "conductivity_mass_in_electron_masses": {"300 K": [4.2, 4.2, 4.2, 4.6], "600 K": [5.4, 5.4, 5.5, 5.6], "900 K": [6.2, 6.2, 6.2, 6.3]}, "seebeck_mass_in_electron_masses": {"300 K": [12, 12, 12, 13], "600 K": [12, 12, 12, 12], "900 K": [9.7, 9.7, 9.7, 9.6]}, "highest_power_factor_over_relaxation_time_1e10_W_per_m_K2_s": {"300 K": 34, "600 K": 48, "900 K": 50}, "doping_at_that_power_factor_per_cm3": {"300 K": 1e+21, "600 K": 1e+21, "900 K": 1e+21}, "seebeck_coefficient_at_that_power_factor_microvolt_per_K": {"300 K": 236, "600 K": 309, "900 K": 334}, "gap_of_these_bands_eV": 2.07}, "ground_state": {"method": "r²SCAN", "program": "dft", "energy_above_hull_meV_per_atom": 17, "magnetic_order": "none"}, "notes_on_the_results": {"notes": ["The bands have a gap of 2.07 eV, against a gap of 2.07 eV without spin–orbit coupling.", "Within 0.3 eV of their top, the valence bands have maxima at a point near k = (0.36, 0, 0) (2 valleys), at Γ (one valley, 0.02 eV lower), at a point near k = (0.24, 0, 0.07) (2 valleys, 0.07 eV lower), at the zone-boundary point k = (0, 0.5, 0) (one valley, 0.08 eV lower) and further off at other points. Here k is in the reciprocal axes of the conventional cell. Valleys with a barrier of under 15 meV between them count as one.", "The highest power factor is sought among the dopings of 10¹⁷ to 10²¹ per cm³ that give the coefficient the carriers' own sign, and leave the Fermi level within 0.5 eV of the gap. At 300, 600 and 900 K it is still rising at one of those limits.", "The remaining notes are on the crystal's structure and ground state.", "The crystal lies 17 meV per atom above another structure of this formula, one from the Materials Project in space group P4_2/mnm."], "on_the_method": {"known_error": "In our only tests with gaps over 1 eV in r²SCAN, on three oxides and TiCoSb, whose gaps reach 2.2 eV, it fell short of all 14 measured coefficients, typically by a third."}}, "run_times": {"this_property": ["r²SCAN+SOC single point with band energies, 3 runs (12 atoms, 72 k-points): from 12 s (bands at 63 k-points) to 27 s (bands at 248 k-points) on 16 vCPUs (AMD EPYC), summing to 51 s.", "BoltzTraP2, band interpolation and Boltzmann transport (12 atoms, 12 bands, 338 irreducible k-points): 7 s on 4 vCPUs (Intel Xeon).", "BoltzTraP2, band interpolation and search for valleys (12 atoms, 12 bands, 338 irreducible k-points): 4 s on 4 vCPUs (Intel Xeon).", "Together these used 14 vCPU-minutes."]}}